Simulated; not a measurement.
{"formula": "Lu6Ge4O17", "space_group": "P2/c", "property": "lattice thermal conductivity", "of": {"temperature_K": 600}, "method": {"name": "the phonons' Boltzmann equation with three-phonon, four-phonon and isotope scattering, and wave-like tunnelling between branches, on forces from r²SCAN", "program": "The DFT code, phono3py 4.13 and FourPhonon 1.3, with our own scripts for the force constants", "known_error": "Our test against measurement left out runs that failed such a check."}, "notes": ["An element's sites are numbered in the order in which the structure lists them.", "Wavevectors q are in the reciprocal axes of the conventional cell.", "The remaining notes are on the crystal's structure and ground state.", "The gap in r²SCAN is typically 20 to 30% too narrow, by our tests."], "caution": "Some of these results are doubtful; see the notes after them.", "values": {"conductivity_W_per_m_K": null}, "structure": {"cell": {"a": 10.89, "b": 6.868, "c": 10.528, "beta": 111.58}, "sites": [["Lu", "4g", 0.073, 0.1617, 0.4266], ["Lu", "4g", 0.3304, 0.4053, 0.6946], ["Lu", "4g", 0.4515, 0.2533, 0.0256], ["Ge", "4g", 0.117, 0.3613, 0.8967], ["Ge", "4g", 0.2764, 0.0761, 0.229], ["O", "2e", 0, 0.5296, 0.25], ["O", "4g", 0.0549, 0.1558, 0.9488], ["O", "4g", 0.1286, 0.1426, 0.2482], ["O", "4g", 0.1461, 0.4477, 0.5128], ["O", "4g", 0.2573, 0.1122, 0.6119], ["O", "4g", 0.2597, 0.3239, 0.8623], ["O", "4g", 0.344, 0.2764, 0.1722], ["O", "4g", 0.4005, 0.0222, 0.3872], ["O", "4g", 0.4855, 0.4229, 0.6126]], "relaxed_in": "r²SCAN", "starting_structure": "a measured one from the Crystallography Open Database"}, "ground_state": {"method": "r²SCAN", "program": "dft", "energy_above_hull_meV_per_atom": 14, "magnetic_order": "none"}, "notes_on_the_results": {"notes": ["The conductivity isn't settled, since the mesh of phonons is too coarse for it.", "The solution itself came to 2.26 W/(m K), as a mean over directions. That and the figures below may be far off, and count as no values. The force constants were fitted to the forces in 70 randomly displaced supercells, with Born charges found by perturbation theory with r²SCAN.", "By direction, the solution came to 2.08 W/(m K) along a, 2.79 along b and 2.02 along c, and its principal values are 1.84, 2.15 and 2.79. The lowest lies 28° from the normal to a and b.", "The heat capacity is 2.81 MJ/(m³ K). In displacements as large as classical thermal motion's, the cubic forces are 21% of the harmonic ones. The strongest bonds set that figure, which says little of a loosely held atom. Over all the modes, most of which carry little heat, the phonons' widths are on average 3.6% of their frequencies. Four-phonon collisions make 9% of the scattering of those that carry the heat.", "Half of the heat is carried by phonons below 41 cm⁻¹, and nine tenths below 114, in a spectrum that reaches 890 and whose widest gap runs from 610 to 706. Half is carried by free paths of over 20 nm, in modes that hold 0.53% of the heat capacity. Half is carried by phonons that are faster than 2.4 km/s, and half by those that live longer than 9.1 ps. These medians follow whichever modes still carry the heat, so more scattering can raise them.", "By frequency, in steps of 20 cm⁻¹ from zero, the shares of the heat are 7, 35, 29, 13, 4, 3, 2, 1 and 1%, with 5% above 180. By branch, counted from the lowest at each wavevector, the first 6 carry 27, 29, 9, 6, 4 and 4%, and the other 156 together 21%.", "These are the 8 modes with the largest shares of the heat on this mesh of 63 wavevectors, each with its number of equivalent wavevectors, its frequency, speed and lifetime, and their joint share: branch 2 at q = (0, 1/7, 0), ×2, 19 cm⁻¹, 2.7 km/s, 55 ps, 4.8%; branch 3 at q = (0, 1/7, 0), ×2, 39 cm⁻¹, 5.3 km/s, 14 ps, 4.7%; branch 1 at q = (1/3, 0, 0), ×2, 29 cm⁻¹, 2.5 km/s, 32 ps, 4.3%; branch 2 at q = (0, 1/7, 1/3), ×4, 40 cm⁻¹, 2.9 km/s, 13 ps, 4.0%; branch 2 at q = (1/3, 1/7, −1/3), ×4, 40 cm⁻¹, 2.8 km/s, 12 ps, 3.7%; branch 1 at q = (1/3, 1/7, 0), ×4, 32 cm⁻¹, 2.8 km/s, 13 ps, 3.5%; branch 1 at q = (1/3, 1/7, −1/3), ×4, 33 cm⁻¹, 2.4 km/s, 15 ps, 3.3%; branch 2 at q = (1/3, 1/7, 0), ×4, 39 cm⁻¹, 2.7 km/s, 12 ps, 3.2%. The modes nearest Γ also stand for the longer waves that the mesh misses, so their shares, and those of the lowest frequencies, depend on the mesh.", "It would be 7% higher without four-phonon scattering, the same with one isotope of each element, and the same by relaxation times, which treat every collision as resisting the flow. Tunnelling between modes gives 25% of it, or 0.57 W/(m K), which is left out of the shares of the heat above. Our own correction for the longest sound waves, which phono3py's mesh samples poorly, gives 14% of the conductivity. In grains of 100 nm, whose walls scatter every phonon, it is 1.86 W/(m K), or 82% as much. That includes 0.58 W/(m K) of tunnelling, which was calculated again with the walls' scattering added to the modes' widths. Of the heat in those grains, tunnelling aside, half is carried below 51 cm⁻¹ and nine tenths below 132, and the lowest three branches carry 57%. With tunnelling, the conductivity within such a grain is 1.70 W/(m K) along a, 2.22 along b and 1.72 along c. Tunnelling isn't calculated again for the mean values without four-phonon scattering and with one isotope of each element, but is held at 0.57 W/(m K).", "By the fitted force constants, the lowest optical mode at Γ is 44 cm⁻¹, moving the atoms mostly along b, with 71% of its kinetic energy on Lu (62% on Lu1), 16% on Ge (13% on Ge1) and 13% on O; and the lowest mode of the waves that double the cell, at q = (1/2, 0, 1/2), is 35 cm⁻¹, moving the atoms mostly along b, with 70% of its kinetic energy on Lu (29% on Lu1 and 25% on Lu2), 15% on Ge and 15% on O. Under 40 cm⁻¹ the fit can be off by tens of cm⁻¹, and can hide a weak instability. A mode can be low because its atoms are heavy, so these shares needn't show which atom is held most loosely.", "A separate calculation of its harmonic spectrum, by frozen waves, found no imaginary mode at its own wavevectors."]}, "run_times": {"this_property": ["Drawing of randomly displaced supercells: 8 s on 4 vCPUs (Intel Xeon).", "r²SCAN single point, 2 runs (270 atoms, 1 k-point): 3 s each on one H100 GPU.", "r²SCAN single point, 65 runs: from 39 s (162 atoms, 1 k-point) to 12 min (270 atoms, 1 k-point) on 4 vCPUs, summing to 3.3 h.", "r²SCAN single point, 7 runs: from 18 s (216 atoms, 1 k-point) to 2.4 min (270 atoms, 4 k-points) on 16 vCPUs, summing to 8.2 min.", "r²SCAN DFPT permittivity and Born charges with their ground state (54 atoms, 18 k-points, further k-points of its own for the field's response): 2.7 min on 16 vCPUs (AMD EPYC).", "phono3py and FourPhonon, phonon Boltzmann transport with three-phonon scattering and randomly sampled four-phonon processes, after a fit of force constants to given forces (54 atoms, 63 three-phonon q-points): 23 min on 16 vCPUs (AMD EPYC).", "Together these used 22 vCPU-hours and 6 s of an H100."]}}